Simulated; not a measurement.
{"material": "amorphous Zr₈₂Sc₁₈ oxide", "nominal_atomic_percent": {"O": 65.64, "Sc": 6.19, "Zr": 28.18}, "how_its_cells_were_made": "The learned potential PET-MAD-S 1.6 cooled 6 melts of about 99 atoms (starting temperature 3600 to 4300 K) at 81 to 770 K/ps, with its pressure corrected to DFT's, to 45% of their starting temperature, and then to 300 K in a few ps. VASP, in r²SCAN+rVV10 without spin, then relaxed each glass's atoms and volume at 0 K. Springs kept the hot anions from pairing. So fast a quench leaves more disorder than a real glass has, and the composition may really crystallise or unmix.", "cell": "Number 5 of 6. One cell's values scatter about the glass's.", "atoms_in_the_cell": {"O": 65, "Sc": 6, "Zr": 28}, "structure": {"method": "A learned potential's quench, last relaxed in r²SCAN+rVV10 by our DFT code.", "cubic_cell_side_angstrom": 10.707, "positions_angstrom": {"O": [[8.06, 7.86, 2.12], [1.83, 6.09, 6.83], [0.33, 10.62, 6.09], [10.16, 7.08, 3.82], [3.18, 8.82, 8.75], [2.58, 3.93, 10.43], [0.42, 4.02, 6.84], [4.46, 7.53, 4.01], [1.75, 2.64, 2.49], [5.16, 7.05, 1.21], [7.77, 5.84, 0.63], [9.67, 2.65, 1.46], [7.27, 3.94, 2.92], [4.39, 2.17, 3.2], [6.08, 6.55, 9.44], [8.35, 2.86, 5.63], [8.99, 10.59, 1.42], [5.08, 9.35, 6.98], [9.83, 1.73, 7.36], [0.65, 6.52, 9.41], [9.24, 9.72, 4.39], [7.06, 7.9, 7.14], [5.81, 2.81, 5.2], [4.29, 0.68, 8.94], [4.4, 4.67, 2.41], [4.64, 6.86, 6.53], [1.87, 8.08, 3.77], [8.8, 5.38, 6.54], [2.45, 2.81, 5.21], [4.14, 1.82, 0.61], [6.39, 9.48, 4.31], [1.62, 5.55, 4.23], [6.9, 0.52, 6.34], [3.99, 4.85, 5.14], [9.57, 4.58, 3.99], [1.51, 1.39, 0.28], [8.78, 5.57, 8.93], [6.19, 4.32, 7.44], [7.09, 0.49, 9.52], [8.9, 9.83, 7.43], [5.43, 4.19, 0.09], [6.11, 9.5, 1.49], [1.19, 10.48, 2.43], [2.34, 8.83, 6.1], [3.55, 9.99, 0.84], [8.55, 8.06, 9.75], [8.09, 3.11, 9.49], [10.24, 5.44, 1.49], [9.95, 0.78, 9.91], [7.63, 1.08, 3.79], [4.11, 1.05, 6.08], [0.8, 9.51, 9.61], [1.98, 5.07, 1.79], [5.79, 9.03, 9.58], [3.13, 3.43, 8.03], [0.25, 3.81, 9.51], [10.33, 1.78, 4.52], [1.8, 0.98, 7.95], [7.12, 6.24, 4.53], [3.31, 6.3, 9.4], [10.36, 7.58, 6.35], [0.18, 8.07, 0.94], [6.64, 1.51, 1.16], [2.73, 7.38, 1.25], [4.06, 10.39, 3.41]], "Sc": [[1.95, 7.95, 10.08], [9.48, 3.66, 8.04], [8.39, 5.9, 2.79], [0.86, 2.06, 6.12], [8.82, 7.26, 7.69], [8.36, 1.57, 0.04]], "Zr": [[8.98, 2.73, 3.38], [0.16, 10.31, 0.74], [3.77, 5.52, 0.66], [5.5, 0.78, 4.63], [4.17, 3.23, 6.3], [1.74, 4.97, 8.51], [2.87, 0.89, 2.14], [5.39, 0.2, 10.71], [2.85, 4.01, 3.56], [4.19, 8.62, 2.25], [10.6, 10.67, 8.25], [2.89, 2.0, 9.59], [0.97, 6.79, 2.43], [6.83, 7.77, 0.33], [6.85, 4.69, 9.43], [6.9, 9.98, 7.93], [2.95, 6.89, 5.33], [0.76, 3.54, 0.88], [4.75, 7.61, 8.38], [3.26, 10.24, 7.25], [7.89, 9.76, 2.86], [7.13, 4.35, 5.6], [6.06, 7.75, 5.29], [0.37, 8.9, 4.96], [8.86, 0.71, 5.71], [10.56, 5.64, 5.51], [5.67, 3.14, 1.89], [9.64, 6.55, 10.57]]}}, "density": {"method": "The volume that VASP's r²SCAN+rVV10 gave after the learned potential's quench.", "known_error": "It was 4% from the measured density (root mean square) in 45 oxide glasses and dense films.", "g_per_cm3": 5.23}, "thermal_conductivity": {"method": "Calculated by the harmonic theory of Allen and Feldman, in r²SCAN+rVV10 without spin, by our plane-wave PAW DFT code. That relaxed the cell's atoms again at its volume, to 0.003 eV/Å, and found its force constants by perturbation theory, at 500 eV and Γ. They were interpolated to 4×4×4 wavevectors, with the long-ranged forces of the Born charges. A mode's diffusivity sums its couplings to the others by the heat flux, and we gave that sum's delta function a Gaussian's standard deviation of 1.2 meV, which is four spacings of the lower half of the modes. The modes have Bose–Einstein statistics, and the structure is frozen at every temperature. Anharmonicity, the long free paths of sound waves, any electrons' heat and a film's interfaces are left out.", "known_error": "It usually reads low, and it failed its check on films. For about 55 bulk oxide glasses at room temperature, it gave a median 0.8 of the measured value, and 0.65 to 1.1 for eight in ten. About a quarter of those were measured as diffusivities, which we multiplied by our own heat capacities. For 19 oxide and nitride films the median was 0.8 too, but that range was 0.5 to 1.6, and it predicted the changes between one laboratory's films no better than assuming none. In–Zn and In–Ga–Zn oxides read 0.45 to 0.75, and no oxide of Hf or Zr could be checked. Other temperatures are nearly unchecked, and the cold values can be much lower still, as Si₃N₄'s was at 100 K.", "cautions": ["Some of these results are doubtful; see the notes after them."], "at_300_k_w_per_m_k": 1.08, "along_x_y_and_z_at_300_k_w_per_m_k": [1.1, 1.04, 1.08], "by_temperature_w_per_m_k": {"100 K": 0.506, "150 K": 0.734, "200 K": 0.892, "250 K": 1.0, "300 K": 1.08, "400 K": 1.17, "500 K": 1.21, "600 K": 1.24}, "notes_on_the_results": {"cautions": ["In this cell, the Bragg reflections are near or over our limit for a glass, so there may be some crystalline order."]}}, "dielectric_response": {"method": "Perturbation theory in r²SCAN+rVV10 by our DFT code, on a shifted 2×2×2 mesh, with the ions' part from the harmonic modes at Γ. One soft mode can dominate that part in a cell.", "known_error": "These weren't themselves checked against measurements. In 356 oxide cells both constants were a median 2% above those of a method in VASP, whose static constant erred by about 25% against measured oxides. That one was 1.6 to 1.8 times too high for five of nine films with much La or Zr, and only 0.4 to 0.6 of the four highest measured constants, those of Nb₂O₅, SrTa₂O₆, LaLuO₃ and a bismuth borate.", "electronic_dielectric_constant": 4.66, "static_dielectric_constant": 24.7, "mean_born_charges_e": {"O": -2.59, "Sc": 3.96, "Zr": 5.17}}, "notes_on_the_results": {"remarks": ["2 of the 6 melts showed Bragg peaks at first, and ended amorphous only when cooled again, faster."]}, "run_times": ["r²SCAN+rVV10 relaxation, perturbation theory with a field and Allen–Feldman sums in our DFT code (99 atoms): 709 s on 16 vCPUs (AMD EPYC)."]}